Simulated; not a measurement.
{"sort": "cleavage of the last back bond", "process": "chemical etching, by neutral molecules or atoms in a vacuum, with no ions, light or solvent", "equation": "(*Ge)Si(OH)₃ + H₂O(g) + H₂O(g) → *GeH + H₂O(g) + Si(OH)₄(g)", "notation": "A star marks an atom that is bound to the rest of the solid, a dot a dangling bond, and (g) one molecule or atom in the gas.", "surface": "On the reacting Si atom, OH took the place of H. The surface had already been through (*Ge)₂(*GeH)Si(OH) + H₂O(g) → (*Ge)₂Si(OH)₂ + *GeH₂. Then came (*Ge)₂Si(OH)₂ + H₂O(g) → (*Ge)Si(OH)₃ + *GeH. Each earlier step gave the lowest such product that a search found, whatever its barrier.", "molecules": ["H₂O, water"], "series": [{"what_changes": "the proton's relay", "here": "H₂O"}, {"series": "A molecule breaks one of a surface atom's bonds (the etchant: H₂O; the proton's relay: H₂O; the atom's end groups: (OH)₃; the atom's bonds to the solid: 1; the earlier steps: 2 × H₂O; the kind of bond: one to the solid)", "what_changes": "the surface and its site"}, {"what_changes": "the number of earlier steps on that atom, and where an atom has unlike bonds the one that breaks", "here": "2, (*Ge)Si(OH)₃, bond to *Ge (a back bond)"}], "method": {"slab": "The slab was cut from the bulk crystal, with 7 atomic layers and an H-capped back. The lowest 2 layers and their H are held. For this record DFT relaxed all but the 32 held atoms of the slab's 87 (Ge₂₈Si₂₈H₂₈O₃), in a periodic cell of 11.07 by 11.07 Å at 90° (1.22 nm²) that is 27.5 Å high. The cell's sides and the held atoms' places were set beforehand, with our DFT code, another plane-wave PAW code.", "dft": "Plane-wave PAW DFT in VASP 6.6.1, with a cutoff of 500 eV, a 2×2 mesh of k-points shifted from Γ by 0.5 and 0.5 of a step, Gaussian smearing of 0.01 eV and a dipole correction. Each gas is one molecule in a box, at the same cutoff. The PAW datasets are VASP's Ge_GW, Ge_d, H_GW, O_GW_new and Si, whose projectors are applied in real space on slabs. Of an element's two, the one with the d shell as valence is for its atoms in the bonds that the search named, those that leave, those bound to N, O or F before the step, and a gas's. Structures were converged on r²SCAN+rVV10's own forces, to 0.03 eV/Å unless a doubt says otherwise, by our optimiser, in which a learned potential only chooses the next point. Each energy is then a single point from a fresh start, with its total moment held at a whole number. Where a closed shell on a slab had orbitals that polarise easily, or a narrow gap, a start with opposed moments was tried too, and a triplet if that won, if the gap was narrow or, in r²SCAN+rVV10, if one atom had filled and empty levels close together. A molecule with a small gap was tried at other total moments. Other methods began from r²SCAN+rVV10's moments, and on a slab kept an open shell's total. The lowest state is given, and that search can miss a lower one. The values in HSE06-D3(BJ), rev-vdW-DF2 and RPBE are such single points on r²SCAN+rVV10's structures, and not those methods' own minima or saddles. RPBE has no dispersion term, so can put a state that dispersion binds, as it does a large adsorbed molecule, far too high. Short launches in RPBE start each run, seed its spins, and print the charges of r²SCAN+rVV10's orbitals, which they then hold still. Their energies and forces, of which VASP can warn, aren't used. HSE06's exact exchange is on VASP's coarser grid (PRECFOCK = Fast), which by an estimate puts about 1% of such cases off by 0.02 to 0.05 eV, or over 10% of a small value.", "search": "Paths were searched with the potential PET-MAD (PET-MAD-S 1.6, learned from r²SCAN without spin), with D3(BJ) added. From 1 choice of reacting atoms it relaxed 369 poses with the bonds half made, tried to climb from 52 of them to saddles, and drove the bonds from 78 other starts, and found 10 paths, repeats included. 6 of the lowest paths were then tried in DFT. The record gives one that runs downhill from the gas if there is one, and otherwise the lowest, preferring those without side reactions. Each saddle has a negative curvature in DFT, and was followed down on both sides. A lower path, or another reaction altogether, may exist. Any barrier between the gas and the path's start wasn't searched for in DFT. Beside those counts, a second search from 36 new starts, with another learned potential, offered DFT two further paths. The path that is given came from it. The lowest product was also sought by a second search, from new starts. Adsorbed forms were then sought again, by 236 relaxations on PET-MAD, this time also keeping those in which a proton passes to a base. DFT relaxed none of the new forms.", "clusters": "A value “on a cluster” is the slab's in HSE06-D3(BJ), plus the named method's less HSE06-D3(BJ)'s on H16Ge4O5Si, which is cut from each structure around the reacting atoms, with H on its 8 cut bonds. A gas is its own cluster. Those runs are PySCF's, all-electron and scalar-relativistic (X2C), with density fitting and no counterpoise correction. The functionals are in x2c-TZVPPall with added diffuse functions, and the VV10 and rVV10 terms are evaluated on densities that were converged without them. Whatever the cluster leaves out, such as most of a molecule's binding by dispersion, stays the hybrid's. As a test of the cut, the change from r²SCAN+rVV10 to HSE06-D3(BJ) in the barrier differs by 0.03 eV between cluster and slab, or 3% of that value. In six steps of deposition, ωB97M-V's values on a cluster lay a mean 0.07 eV (6%) from its values on the whole slab in our DFT code, mostly binding more, and 0.19 eV (25%) for one adsorption.", "zero_point_terms": "They are harmonic, from the vibrations of 18 atoms at and around the reacting bonds, with all the others held. DFT's are from central differences of 0.03 Å, which soften the turning of an X–H, so that a free H₂'s or HF's reads up to about 200i cm⁻¹. "}, "known_errors": ["Where 17 saddles from the same search were set against experiments, mostly for small molecules on silicon and metals, r²SCAN+rVV10's energy from the gas was off by 0.38 eV on average (70% of their mean size), and too low in 16. On those molecules ωB97M-V (7%) and CCSD(T) (5%) met our marks. The highest step of one atom's removal didn't predict the measured activation energies of eight whole etches of Si and SiO₂, and missed our mark. Three of those, all by halogens or their atoms, had a stage for which no path to a stable product was found, and the other five were off by 0.8 eV on average (about 80%). These checks, and any counts of repeated searches, are from calculations in our DFT code, another code. The quickest 26 of 28 steps that were searched afresh in both codes had the same sort of outcome, though in one a search found only a part of the path. Their r²SCAN+rVV10 barriers and other energies differed by a mean 0.018 eV (under 2%), and by at most 0.05 eV but for two reaction energies (0.13 and 0.28 eV), whose searches probably found different products. The other 2 weren't compared.", "In a random 44 steps with a whole barrier, a harder search from another seed moved that by a mean 0.04 eV (3%), and lowered no highest saddle by over 0.05 eV, but in two it found only a barrier 0.3 or 0.5 eV (5 or 48%) higher. Of eight with a partial or stray path, it lowered one by 1.05 eV (75% of those barriers' mean). Of 11 with no barrier, it gave a saddle in one. ", "Energies are electronic ones, extrapolated to no smearing, with no zero-point, thermal or entropy terms and no spin–orbit coupling. They hold for this slab and coverage, and the slab's size wasn't varied for this case.", "A lower adsorbed form may still lie nearby. ", "A surface that earlier steps prepared may not be in its lowest form. ", "The earlier steps leave the group in a pit, where its neighbours' new atoms can press on it, and its leaving relieves that strain. "], "doubts": ["The alloy is one random arrangement, with each layer half Ge and every dimer Si–Ge, whereas Ge gathers at a real face.", "Some of these results are doubtful; see the notes after them."], "reacting_bonds": {"mechanism_searched": "The reacting Si atom gains OH, and the Ge atom from which it parts gains H. The proton goes by way of a second H₂O, which takes it and gives up one of its own.", "site_and_mechanism": "by a relay", "bonds_to_form": ["Si53–O88", "O91–H89", "Ge46–H92"], "bonds_to_break": ["O88–H89", "O91–H92", "Si53–Ge46"]}, "outcome": "Two saddles were found on the path. The step's largest rise is from the path's end to the products apart.", "values": [{"quantity": "barrier", "definition": "The energy of saddle 1 less that of the adsorbed complex. It's the path's largest rise from a minimum to a later saddle. The path itself starts 0.03 eV above the latter, and no barrier between those two was calculated.", "eV": {"r²SCAN+rVV10": 0.76, "HSE06-D3(BJ)": 0.86, "rev-vdW-DF2": 0.75, "RPBE": 0.87, "ωB97M-V on a cluster": 0.8}, "agreement": "The slab's 3 methods with dispersion span 0.11 eV, or 14% of r²SCAN+rVV10's value.", "zero_point_term_to_add_eV": {"r²SCAN+rVV10": -0.01}}, {"quantity": "saddle's energy from the gas", "definition": "The energy of saddle 1 less that of the reactants apart. It's negative where the saddle lies below the gas's level.", "eV": {"r²SCAN+rVV10": -0.28, "HSE06-D3(BJ)": -0.12, "rev-vdW-DF2": -0.24, "RPBE": 0.38, "ωB97M-V on a cluster": -0.11}, "agreement": "The slab's 3 methods with dispersion agree on the sign, and span 0.16 eV, or 57% of r²SCAN+rVV10's value. RPBE, without dispersion, has the opposite sign to r²SCAN+rVV10.", "zero_point_term_to_add_eV": {"r²SCAN+rVV10": 0.19}}, {"quantity": "reverse barrier", "definition": "The energy of saddle 1 less that of the path's end. It's the largest such rise on the way back from the path's end.", "eV": {"r²SCAN+rVV10": 1.42, "HSE06-D3(BJ)": 1.37, "rev-vdW-DF2": 1.21, "RPBE": 1.56, "ωB97M-V on a cluster": 1.56}, "agreement": "The slab's 3 methods with dispersion span 0.21 eV, or 15% of r²SCAN+rVV10's value.", "zero_point_term_to_add_eV": {"r²SCAN+rVV10": 0.12}}, {"quantity": "largest rise", "definition": "Each method's own largest rise from one state to a later one, between the reactants and the products, among the states that it calculated. In r²SCAN+rVV10 it's from the path's end to the products apart.", "eV": {"r²SCAN+rVV10": 0.8, "HSE06-D3(BJ)": 0.86, "rev-vdW-DF2": 0.75, "RPBE": 0.87, "ωB97M-V on a cluster": 0.8}, "agreement": "The slab's 3 methods with dispersion span 0.11 eV, or 14% of r²SCAN+rVV10's value.", "zero_point_term_to_add_eV": {"r²SCAN+rVV10": -0.08}}, {"quantity": "adsorption energy", "definition": "The energy of the adsorbed complex less that of the reactants apart. It's negative where the gas binds, before it reacts. Only places near the reacting sites were searched.", "eV": {"r²SCAN+rVV10": -1.04, "HSE06-D3(BJ)": -0.98, "rev-vdW-DF2": -0.99, "RPBE": -0.49, "ωB97M-V on a cluster": -0.91}, "agreement": "The slab's 3 methods with dispersion agree on the sign, and span 0.06 eV, or 6% of r²SCAN+rVV10's value. RPBE, without dispersion, has the same sign as r²SCAN+rVV10.", "zero_point_term_to_add_eV": {"r²SCAN+rVV10": 0.21}}, {"quantity": "reaction energy", "definition": "The energy of the products apart less that of the reactants apart. It's negative where the step releases energy. The surface after was relaxed from this path's end, and may not be in its lowest form.", "eV": {"r²SCAN+rVV10": -0.9, "HSE06-D3(BJ)": -0.71, "rev-vdW-DF2": -0.72, "RPBE": -1.37, "ωB97M-V on a cluster": -0.89}, "agreement": "The slab's 3 methods with dispersion agree on the sign, and span 0.19 eV, or 21% of r²SCAN+rVV10's value. RPBE, without dispersion, has the same sign as r²SCAN+rVV10.", "zero_point_term_to_add_eV": {"r²SCAN+rVV10": -0.01}}, {"quantity": "reaction energy before anything leaves", "definition": "The energy of the path's end less that of the reactants apart.", "eV": {"r²SCAN+rVV10": -1.7, "HSE06-D3(BJ)": -1.49, "rev-vdW-DF2": -1.45, "RPBE": -1.18, "ωB97M-V on a cluster": -1.67}, "agreement": "The slab's 3 methods with dispersion agree on the sign, and span 0.25 eV, or 15% of r²SCAN+rVV10's value. RPBE, without dispersion, has the same sign as r²SCAN+rVV10.", "zero_point_term_to_add_eV": {"r²SCAN+rVV10": 0.07}}, {"quantity": "desorption energy of what leaves", "definition": "The energy of the products apart less that of the path's end. It includes the surface's relaxation afterwards, and no barrier to it was searched for.", "eV": {"r²SCAN+rVV10": 0.8, "HSE06-D3(BJ)": 0.78, "rev-vdW-DF2": 0.73, "RPBE": -0.19, "ωB97M-V on a cluster": 0.78}, "agreement": "The slab's 3 methods with dispersion agree on the sign, and span 0.07 eV, or 9% of r²SCAN+rVV10's value. RPBE, without dispersion, has the opposite sign to r²SCAN+rVV10.", "zero_point_term_to_add_eV": {"r²SCAN+rVV10": -0.08}}], "rate_constants": {"about": "log₁₀ of rates in s⁻¹ over one saddle at one site, by harmonic transition-state theory. Each takes its method's energies, and r²SCAN+rVV10's quantum vibrations of the atoms that the zero-point terms cover, with those under 50 cm⁻¹ raised to that. The spread is that of the methods with dispersion. It isn't the whole error, since tunnelling, other paths, anharmonic motion and the other atoms' entropy are left out. None is given where a barrier is too low for the theory, or from a molecule that the method binds by under 3kT. They haven't been checked against measurements, and aren't rates of growth or etching.", "tables": [{"of": "From the adsorbed complex over saddle 1. The molecule can desorb instead, so this doesn't rank gases by how readily they react.", "rates": [{"celsius": 25, "log10_per_second": {"r²SCAN+rVV10": -0.5, "HSE06-D3(BJ)": -2.2, "rev-vdW-DF2": -0.4, "RPBE": -2.4, "ωB97M-V on a cluster": -1.3}, "spread_in_decades": 1.8}, {"celsius": 250, "log10_per_second": {"r²SCAN+rVV10": 4.7, "HSE06-D3(BJ)": 3.8, "rev-vdW-DF2": 4.8, "RPBE": 3.6, "ωB97M-V on a cluster": 4.3}, "spread_in_decades": 1.0}, {"celsius": 600, "log10_per_second": {"r²SCAN+rVV10": 7.5, "HSE06-D3(BJ)": 6.9, "rev-vdW-DF2": 7.5, "RPBE": 6.8, "ωB97M-V on a cluster": 7.2}, "spread_in_decades": 0.6}]}, {"of": "Backwards from the path's end over saddle 1. The molecule can desorb instead, so this doesn't rank gases by how readily they react.", "rates": [{"celsius": 25, "log10_per_second": {"r²SCAN+rVV10": -15.2, "HSE06-D3(BJ)": -14.3, "rev-vdW-DF2": -11.7, "RPBE": null, "ωB97M-V on a cluster": -17.6}, "spread_in_decades": 5.9}, {"celsius": 250, "log10_per_second": {"r²SCAN+rVV10": -4.4, "HSE06-D3(BJ)": -4.0, "rev-vdW-DF2": -2.5, "RPBE": null, "ωB97M-V on a cluster": -5.8}, "spread_in_decades": 3.3}, {"celsius": 600, "log10_per_second": {"r²SCAN+rVV10": 1.2, "HSE06-D3(BJ)": 1.4, "rev-vdW-DF2": 2.3, "RPBE": null, "ωB97M-V on a cluster": 0.3}, "spread_in_decades": 2.0}]}]}, "notes": ["Where two minima follow each other on the path, the saddle between them wasn't located. They can differ in conformation or in bonding.", "A separate search over sites and conformers found no product of this equation alone that lies more than 0.05 eV below this path's."], "states": {"about": "All of these are r²SCAN+rVV10's, unless a key names another method. An atom's number is its place in the cell, and a bonded neighbour is any atom within about 1.3 times the sum of the covalent radii, which at a saddle can be a mere contact. Energies count from the surface before the step, with any arriving gas far away. An imaginary wavenumber is from DFT's curvature along a direction that the optimiser's model gave, so its size is roughly a lower limit. Stiff vibrations are the harmonic ones above 1300 cm⁻¹, of the atoms around the reacting bonds alone. A slab's gap and edges are those of the whole thin slab at its k-points, surface states and underside included, so they aren't the material's own. Those points omit Γ, so they can overstate even the slab's gap, and serve only to compare states. Where a molecule has no bound empty level, its LUMO is a state of its box. The dipole is the whole cell's, and is positive where its positive end is on top. Bader's charges are left out where their basins were doubtful, and on a slab with covalent bonds between like atoms, where their signs can mislead. Hirshfeld's are on another scale, and are usually several times smaller. ", "in_order": [{"state": "the surface before the step", "is": "a minimum", "lengths_Å": {"Si53–Ge46": 2.39}, "stiff_vibrations_per_cm": [2037, 3688, 3706, 3800], "bonded_neighbours_Å": {"Ge46": "Si53 2.39, Ge33 2.45, Ge54 2.45, Ge38 2.47", "Si53": "O82 1.63, O85 1.64, O80 1.64, Ge46 2.39"}, "hirshfeld_charges_e": {"Ge46": -0.01, "Si53": 0.42}, "gap_eV": {"r²SCAN+rVV10": 1.75, "HSE06-D3(BJ)": 2.14}, "band_edges_from_the_vacuum_eV": {"r²SCAN+rVV10": {"highest_filled": -5.14, "lowest_empty": -3.4}, "HSE06-D3(BJ)": {"highest_filled": -5.39, "lowest_empty": -3.24}}, "dipole_e_Å": -0.05}, {"state": "the first arriving gas", "is": "a molecule of H₂O", "lengths_Å": {"O88–H89": 0.96}, "stiff_vibrations_per_cm": [1629, 3778, 3882], "bonded_neighbours_Å": {"O88": "H89 0.96, H90 0.96", "H89": "O88 0.96"}, "hirshfeld_charges_e": {"O88": -0.31, "H89": 0.15}, "homo_lumo_gap_eV": {"r²SCAN+rVV10": 7.19, "HSE06-D3(BJ)": 7.95}}, {"state": "the second arriving gas", "is": "a molecule of H₂O", "lengths_Å": {"O91–H92": 0.96}, "stiff_vibrations_per_cm": [1629, 3778, 3882], "bonded_neighbours_Å": {"O91": "H92 0.96, H93 0.96", "H92": "O91 0.96"}, "hirshfeld_charges_e": {"O91": -0.31, "H92": 0.15}, "homo_lumo_gap_eV": {"r²SCAN+rVV10": 7.19, "HSE06-D3(BJ)": 7.95}}, {"state": "the adsorbed complex", "is": "a minimum off the path, the lowest that was found with the gas whole, which may lie at another site", "energy_eV": -1.04, "lengths_Å": {"O91–H89": 1.74, "O88–H89": 0.99, "O91–H92": 0.98, "O88–H87": 1.66, "H92–O80": 1.8}, "bonded_neighbours_Å": {"O80": "H81 0.97, Si53 1.67", "H87": "O85 1.00", "O88": "H90 0.96, H89 0.99", "H89": "O88 0.99", "O91": "H93 0.96, H92 0.98", "H92": "O91 0.98"}, "hirshfeld_charges_e": {"O80": -0.25, "H87": 0.11, "O88": -0.24, "H89": 0.11, "O91": -0.26, "H92": 0.12}, "gap_eV": {"r²SCAN+rVV10": 1.75, "HSE06-D3(BJ)": 2.15}, "dipole_e_Å": 0.05}, {"state": "the path's start", "is": "a minimum", "energy_eV": -1.0, "lengths_Å": {"Si53–O88": 3.61, "O91–H89": 1.75, "Ge46–H92": 6.29, "O88–H89": 0.99, "O91–H92": 0.96, "Si53–Ge46": 2.39}}, {"state": "saddle 1", "is": "a saddle", "energy_eV": -0.28, "lengths_Å": {"Si53–O88": 1.81, "O91–H89": 1.42, "Ge46–H92": 4.61, "O88–H89": 1.07, "O91–H92": 0.98, "Si53–Ge46": 3.1}, "angles_deg": {"H89–O88–Si53": 108, "Ge46–Si53–O88": 149, "O88–H89–O91": 172, "H92–O91–H89": 104, "O91–H92–Ge46": 121, "Si53–Ge46–H92": 47}, "bonded_neighbours_Å": {"Ge46": "Ge38 2.48, Ge54 2.49, Ge33 2.51", "Si53": "O85 1.61, O82 1.62, O80 1.63, O88 1.81", "O88": "H90 0.97, H89 1.07, Si53 1.81", "H89": "O88 1.07", "O91": "H93 0.97, H92 0.98", "H92": "O91 0.98"}, "hirshfeld_charges_e": {"Ge46": -0.06, "Si53": 0.54, "O88": -0.16, "H89": 0.13, "O91": -0.19, "H92": 0.15}, "gap_eV": {"r²SCAN+rVV10": 1.4, "HSE06-D3(BJ)": 1.76}, "dipole_e_Å": 0.69}, {"state": "intermediate 1", "is": "a minimum", "energy_eV": -0.53, "lengths_Å": {"Si53–O88": 1.69, "O91–H89": 1.07, "Ge46–H92": 3.74, "O88–H89": 1.39, "O91–H92": 1.02, "Si53–Ge46": 4.12}}, {"state": "intermediate 2", "is": "a minimum", "energy_eV": -0.56, "lengths_Å": {"Si53–O88": 1.69, "O91–H89": 1.08, "Ge46–H92": 3.44, "O88–H89": 1.37, "O91–H92": 1.01, "Si53–Ge46": 4.2}}, {"state": "saddle 2", "is": "a saddle", "energy_eV": -0.51, "lengths_Å": {"Si53–O88": 1.7, "O91–H89": 1.1, "Ge46–H92": 2.69, "O88–H89": 1.33, "O91–H92": 0.99, "Si53–Ge46": 4.27}, "angles_deg": {"H89–O88–Si53": 116, "Ge46–Si53–O88": 89, "O88–H89–O91": 177, "H92–O91–H89": 110, "O91–H92–Ge46": 146, "Si53–Ge46–H92": 58}, "bonded_neighbours_Å": {"Ge46": "Ge38 2.48, Ge54 2.49, Ge33 2.50", "Si53": "O80 1.61, O85 1.61, O82 1.61, O88 1.70", "O88": "H90 0.96, Si53 1.70", "H89": "O91 1.10", "O91": "H93 0.98, H92 0.99, H89 1.10", "H92": "O91 0.99"}, "hirshfeld_charges_e": {"Ge46": -0.09, "Si53": 0.56, "O88": -0.2, "H89": 0.14, "O91": -0.1, "H92": 0.15}, "gap_eV": {"r²SCAN+rVV10": 1.37, "HSE06-D3(BJ)": 1.72}, "dipole_e_Å": 0.67}, {"state": "the path's end", "is": "a minimum", "energy_eV": -1.7, "lengths_Å": {"Si53–O88": 1.63, "O91–H89": 0.97, "Ge46–H92": 1.53, "O88–H89": 2.28, "O91–H92": 2.83, "Si53–Ge46": 5.2}, "bonded_neighbours_Å": {"Ge46": "H92 1.53, Ge54 2.42, Ge38 2.44, Ge33 2.45", "Si53": "O85 1.63, O82 1.63, O88 1.63, O80 1.64", "O88": "H90 0.96, Si53 1.63", "H89": "O91 0.97", "O91": "H89 0.97, H93 0.97", "H92": "Ge46 1.53"}, "hirshfeld_charges_e": {"Ge46": 0.06, "Si53": 0.56, "O88": -0.28, "H89": 0.13, "O91": -0.28, "H92": -0.06}, "gap_eV": {"r²SCAN+rVV10": 1.8, "HSE06-D3(BJ)": 2.2}, "dipole_e_Å": 0.23}, {"state": "the surface after the step", "is": "a minimum", "lengths_Å": {"Ge46–H92": 1.53}, "stiff_vibrations_per_cm": [2070, 2090], "bonded_neighbours_Å": {"Ge46": "H92 1.53, Ge54 2.42, Ge38 2.43, Ge33 2.44", "H92": "Ge46 1.53"}, "hirshfeld_charges_e": {"Ge46": 0.05, "H92": -0.06}, "gap_eV": {"r²SCAN+rVV10": 1.8, "HSE06-D3(BJ)": 2.21}, "band_edges_from_the_vacuum_eV": {"r²SCAN+rVV10": {"highest_filled": -5.09, "lowest_empty": -3.28}, "HSE06-D3(BJ)": {"highest_filled": -5.31, "lowest_empty": -3.11}}, "dipole_e_Å": 0.0}, {"state": "the first leaving gas", "is": "a molecule of H₂O", "lengths_Å": {"O91–H89": 0.96}, "stiff_vibrations_per_cm": [1637, 3785, 3889], "bonded_neighbours_Å": {"H89": "O91 0.96", "O91": "H93 0.96, H89 0.96"}, "hirshfeld_charges_e": {"H89": 0.15, "O91": -0.31}, "homo_lumo_gap_eV": {"r²SCAN+rVV10": 7.19, "HSE06-D3(BJ)": 7.96}}, {"state": "the second leaving gas", "is": "a molecule of SiH₄O₄", "lengths_Å": {"Si53–O88": 1.63}, "stiff_vibrations_per_cm": [3854, 3854, 3858, 3859], "bonded_neighbours_Å": {"Si53": "O80 1.63, O88 1.63, O82 1.63, O85 1.63", "O88": "H90 0.96, Si53 1.63"}, "hirshfeld_charges_e": {"Si53": 0.55, "O88": -0.31}, "homo_lumo_gap_eV": {"r²SCAN+rVV10": 7.22, "HSE06-D3(BJ)": 7.94}}]}, "structures": {"about": "Positions in Å of the reacting groups and the atoms that hold them, with the vacuum along +z. The minima and saddles are r²SCAN+rVV10's. The slab is periodic in its plane, so two bonded atoms may be printed a cell apart.", "the path's start": "Ge33 2.78 5.51 12.61; Ge38 -0.06 8.21 12.52; Ge46 1.41 6.94 14.04; Si53 1.11 5.66 16.04; Ge54 2.33 8.95 15.09; O80 2.60 5.77 16.79; H81 2.91 6.67 16.93; O82 0.07 6.30 17.13; H84 -0.79 6.61 16.81; O85 0.91 4.08 15.77; H87 0.66 3.51 16.55; O88 0.38 2.69 17.96; H89 1.11 3.11 18.48; H90 -0.44 3.00 18.35; O91 2.52 4.02 18.98; H92 2.44 4.56 19.77; H93 2.67 4.66 18.25", "saddle 1": "Ge33 2.67 5.58 12.66; Ge38 -0.01 8.22 12.51; Ge46 1.14 6.83 14.21; Si53 1.41 5.69 17.08; Ge54 2.27 8.88 15.07; O80 2.92 5.74 16.48; H81 3.01 5.67 15.51; O82 0.39 6.90 17.41; H84 -0.27 7.12 16.73; O85 0.66 4.27 17.02; H87 1.20 3.51 16.74; O88 2.14 5.80 18.73; H89 3.00 6.44 18.68; H90 1.52 6.15 19.38; O91 4.11 7.28 18.42; H92 3.75 7.97 17.83; H93 4.64 6.73 17.82", "saddle 2": "Ge33 2.68 5.58 12.66; Ge38 0.00 8.22 12.52; Ge46 1.17 6.83 14.21; Si53 0.28 4.26 17.51; Ge54 2.27 8.90 15.07; O80 0.92 4.09 16.04; H81 0.88 4.87 15.44; O82 -1.00 5.23 17.64; H84 -1.19 5.89 16.96; O85 0.03 2.87 18.27; H87 -0.73 2.35 18.00; O88 1.58 4.95 18.36; H89 2.50 5.56 17.62; H90 1.44 5.25 19.26; O91 3.23 6.10 17.01; H92 2.77 6.70 16.36; H93 3.83 5.51 16.50", "the path's end": "Ge33 2.74 5.49 12.64; Ge38 -0.03 8.29 12.43; Ge46 1.38 7.03 13.97; Si53 -0.46 4.83 18.30; Ge54 2.30 8.93 15.15; O80 0.25 3.95 17.13; H81 -0.30 3.29 16.69; O82 -1.91 5.44 17.88; H84 -1.95 6.09 17.17; O85 -0.75 3.95 19.64; H87 -1.66 3.92 19.93; O88 0.68 5.97 18.56; H89 2.46 6.03 17.13; H90 0.59 6.50 19.36; O91 2.71 5.41 16.44; H92 0.48 6.30 14.96; H93 2.01 4.75 16.51"}, "notes_on_the_results": {"doubts": ["Another proposed path, which might be lower, came to nothing in DFT. It reacted in another way first."]}, "run_times": ["relaxations with the learned potential PET-MAD and D3(BJ), 2 runs (81 to 87 atoms): 58 to 724 s each on 8 vCPUs (AMD EPYC).", "search for the lowest product with the learned potential PET-MAD and D3(BJ), 4 runs (84 to 93 atoms): 167 to 287 s each on 16 vCPUs (AMD EPYC).", "search for the step's paths with the learned potential PET-MAD and D3(BJ), 2 runs (93 atoms): 9,538 to 15,991 s each on 16 vCPUs (AMD EPYC, Intel Xeon).", "starts for a second search with the learned potential PET-MAD and D3(BJ), 2 runs (93 atoms): 202 to 412 s each on 8 vCPUs (AMD EPYC, Intel Xeon).", "searches for saddles and their ends with a learned potential, and not DFT, 2 runs (93 atoms): 83 to 109 s each on one shared H100.", "single points on a second search's paths with the learned potential PET-MAD and D3(BJ), 2 runs (93 atoms): 162 to 175 s each on 4 vCPUs (Intel Xeon).", "first guesses at the step's saddles with the learned potential PET-MAD and D3(BJ) (90 atoms): 257 s on 16 vCPUs (AMD EPYC).", "relaxations with a learned potential, and not DFT (81 atoms): 17 s on one shared H100.", "checks of the proposed structures with the learned potential PET-MAD and D3(BJ) (90 atoms): 75 s on 8 vCPUs (AMD EPYC).", "search for adsorbed complexes with the learned potential PET-MAD and D3(BJ), 2 runs (93 atoms): 538 to 1,012 s each on 16 vCPUs (AMD EPYC).", "single points of a molecule or a capped cluster in HSE06-D3(BJ), ωB97M-V, r²SCAN+rVV10, in a triple-zeta basis, in PySCF, 5 runs (20 to 26 atoms): 142 to 294 s each on 16 vCPUs (AMD EPYC).", "single points of a molecule or a capped cluster in HSE06-D3(BJ), ωB97M-V, r²SCAN+rVV10, in a triple-zeta basis, in PySCF, 4 runs (3 to 14 atoms): 9 to 78 s each on 8 vCPUs (AMD EPYC)."]}